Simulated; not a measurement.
{"material": "amorphous SiO₂/largely crystalline HfO₂ with an oxide layer of 50% Bi and 50% Sn, at 3.6×10¹⁴ cations/cm²", "family": "thinner and thicker dipole layers between amorphous silica and largely crystalline hafnia", "design": {"dopant": "Bi", "codopant": "Sn", "share": 50, "cations": 4}, "added_cations_1e14_per_cm2": {"Bi": 1.81, "Sn": 1.81}, "method": "Learned potentials made this structure. NEP89 quenched the two films, and PET-MAD relaxed them, and then, with every mass set to 25 u, melted the middle of the stack at 5000 K, held it at 3200 K for 4.5 ps, cooled it to 1400 K in 9 ps and then to 100 K, and relaxed it. r²SCAN at 500 eV (PAW, Γ point, dipole correction) then relaxed it for up to 12 steps, towards 0.12 eV/Å. Atoms tagged 0 stayed where the potentials put them, and those tagged 2 moved as one body. The undoped stacks' and crystalline oxides' values were calculated beforehand in the DFT code, with the same PAW files. A threshold shift is the vacuum step of a blank, which is the same stack with a layer of HfO₂, less this stack's. The blank's layer has as many cations as this one. What HSE06 adds to the blank is taken from a blank with eight. No cell was tested for whether bonds still join the silica to the hafnia.", "check_against_measurements": "At this dose the method failed its check. With La, Al and Y, mean shifts from the blank were 0.165 V off, where predicting no shift gives 0.166, though the three came out in the measured order. From the stack with no layer, which wasn't the check's zero, they were 0.05 V off. The measured values were interpolated or scaled from other doses, and the other elements and quantities are unchecked at this one. No measured shift was compared for Bi. No measured shift was compared for Sn.", "limits": "There is no silicon channel, gate metal or fixed charge, and the layer was put at the interface by hand. The potentials have no explicit long-range electrostatics. PET-MAD's energies favour large dipoles more than r²SCAN's do, so it probably exaggerates differences between layers. The slab's free faces can set its gap. The melt's height is fixed by an assumed volume for each oxide, which the added thickness mostly repeats.", "note": "This is one small glass. Its step scatters from glass to glass by 0.6 to 1.2 V, depending on the layer, so only the mean of many is a prediction. A state's shares are as the DFT code divides it among the atoms, and another division would give other shares.", "zero_of_the_shifts": "The blank only adds HfO₂ to HfO₂, which should shift nothing, yet its vacuum step lies 0.21 ± 0.05 V from that of the stack with no layer, for an unknown cause. So the zero of these shifts is unsure by about that much, and those from the blank were mostly more negative than the measured ones. This layer's mean shift is negative from the blank and positive from the stack with no layer, so the calculation doesn't show which way it moves a threshold.", "threshold_shift_of_all_cells_V": {"mean": -0.192, "standard_error": 0.061, "cells": 123, "mean_from_the_stack_with_no_layer": 0.01}, "r2SCAN": {"vacuum_step_hafnia_less_silica_eV": -1.098, "slab_gap_eV": 3.121, "highest_filled_state_shares": {"Si": 0.0, "O": 0.96, "Hf": 0.04, "Bi": 0.0, "Sn": 0.0}, "lowest_empty_state_shares": {"Si": 0.01, "O": 0.43, "Hf": 0.1, "Bi": 0.39, "Sn": 0.07}, "threshold_shift_V": -0.504, "largest_force_left_eV_per_angstrom": 0.051, "dopants": {"Bi": {"effective_coordination_number": 3.22, "oxygen_bond_angstrom": 2.144, "share_of_its_oxygens_on_Si": 0.29, "share_of_its_oxygens_on_Hf": 0.86}, "Sn": {"effective_coordination_number": 4.88, "oxygen_bond_angstrom": 2.004, "share_of_its_oxygens_on_Si": 0.3, "share_of_its_oxygens_on_Hf": 0.8}}, "Si_O_Si_bridges": 43, "oxygens_on_one_Si": 10, "O_O_bonds": 0}, "structure_from_the_learned_potentials": {"cell_angstrom": [10.5, 10.5, 28.0], "elements": "Si Si O O Si O O Si O Si Si Si O O O O Si Si O O O O Si O O O O O Si O Si O O O O O Si O Si O Si O O O O O O O O O Si O Si Si Si Si O Si O O O O O Si Si O O O O O O Si O O O O O O Hf O O O O O Hf O O Hf O Hf O O Hf O O O Hf Hf O Hf Hf O O Hf O O O O Hf Hf O Hf Hf Hf O O O O Hf O O O O O O O Hf O Hf Hf O O Hf O O O O Hf Hf Hf O Hf O O Bi O O O Bi O O Sn Sn O O", "tags": "10011110111001011101001010100101101010011100011111101000111000010011101011221221211222222111112112122221121222212121111222111111212221212121112211111111111", "positions_angstrom": [[8.33, 2.241, 11.592], [10.06, 7.42, 6.341], [2.42, 7.739, 7.479], [0.898, 9.111, 9.787], [10.087, 0.615, 13.268], [0.605, 3.697, 9.444], [6.232, 5.082, 10.277], [6.4, 3.985, 6.887], [5.426, 10.118, 10.45], [2.123, 3.683, 13.034], [5.237, 10.298, 12.055], [7.18, 6.887, 6.035], [9.618, 8.591, 7.393], [7.653, 0.424, 19.032], [2.889, 2.609, 8.403], [1.095, 0.058, 13.013], [0.734, 4.921, 10.546], [7.626, 4.643, 9.64], [6.654, 5.325, 5.945], [1.12, 6.367, 9.892], [2.307, 5.9, 5.684], [6.117, 7.909, 5.304], [4.94, 4.934, 11.204], [0.992, 3.598, 6.877], [4.014, 4.131, 10.118], [8.722, 7.001, 5.475], [8.658, 7.886, 11.793], [6.251, 1.048, 8.451], [8.091, 9.01, 7.758], [4.308, 6.344, 11.646], [3.432, 8.661, 8.33], [2.047, 0.795, 10.632], [5.375, 4.291, 12.676], [0.709, 1.144, 8.325], [8.313, 3.434, 10.493], [4.889, 4.062, 7.457], [8.748, 6.279, 11.5], [2.571, 5.163, 8.158], [4.986, 8.916, 5.929], [10.05, 1.291, 14.745], [1.545, 0.042, 9.28], [8.944, 9.961, 13.294], [0.806, 8.001, 5.437], [0.138, 6.085, 7.102], [6.625, 2.439, 6.306], [1.821, 7.784, 11.955], [7.592, 1.023, 10.821], [1.884, 7.38, 14.583], [1.815, 4.37, 11.635], [8.483, 6.0, 9.904], [1.756, 7.796, 10.356], [2.778, 10.134, 8.322], [7.918, 8.755, 12.971], [1.266, 2.675, 8.212], [3.678, 4.028, 8.523], [6.469, 0.862, 6.826], [3.292, 8.029, 9.8], [2.38, 0.645, 12.21], [10.093, 5.367, 11.661], [7.447, 4.266, 8.086], [7.717, 10.283, 6.77], [4.834, 8.659, 7.535], [3.55, 8.438, 5.242], [6.762, 0.189, 9.728], [1.484, 5.181, 6.932], [7.299, 7.582, 7.52], [1.064, 3.646, 14.3], [7.761, 9.501, 9.252], [9.814, 1.677, 12.036], [5.354, 0.035, 5.902], [3.138, 8.781, 16.547], [2.321, 7.546, 5.864], [8.624, 9.95, 16.806], [4.722, 0.191, 17.793], [3.615, 4.266, 22.707], [6.061, 7.76, 22.754], [6.05, 1.131, 15.378], [6.38, 6.008, 20.942], [7.497, 0.76, 21.222], [2.318, 7.635, 19.172], [3.66, 6.005, 20.746], [5.432, 1.317, 12.488], [2.997, 4.865, 13.826], [8.914, 9.508, 20.745], [7.498, 4.259, 21.228], [8.868, 7.76, 22.703], [3.614, 0.761, 22.697], [2.249, 7.757, 21.224], [6.056, 0.756, 22.747], [2.548, 4.301, 15.894], [9.878, 7.041, 16.309], [0.807, 9.206, 17.79], [4.845, 7.637, 16.348], [6.638, 4.183, 15.128], [8.862, 0.762, 22.699], [6.386, 9.296, 12.69], [6.305, 4.548, 17.336], [10.162, 6.008, 22.331], [8.06, 4.784, 18.251], [2.249, 4.259, 21.228], [4.914, 9.506, 22.326], [6.379, 2.51, 20.94], [1.134, 9.509, 20.944], [6.467, 5.866, 14.078], [4.793, 7.051, 14.298], [6.06, 4.255, 22.758], [7.737, 7.773, 14.285], [8.908, 2.513, 20.746], [4.911, 6.007, 22.334], [2.246, 0.76, 21.226], [3.659, 2.516, 20.747], [3.525, 5.86, 18.648], [7.5, 7.758, 21.228], [1.334, 2.478, 18.563], [1.13, 6.008, 20.937], [10.231, 1.323, 18.493], [2.851, 2.684, 17.2], [4.64, 7.586, 18.303], [6.789, 0.36, 17.27], [8.866, 4.266, 22.704], [3.662, 9.506, 20.741], [1.129, 2.509, 20.937], [6.708, 6.456, 16.249], [3.639, 10.091, 12.44], [2.104, 4.312, 19.166], [5.17, 4.765, 18.886], [8.111, 7.992, 16.381], [8.484, 7.813, 18.506], [10.161, 9.507, 22.333], [1.302, 7.709, 16.372], [0.811, 7.756, 22.754], [0.805, 0.76, 22.755], [4.911, 2.508, 22.333], [2.299, 0.73, 19.089], [0.809, 4.256, 22.754], [4.07, 2.955, 15.053], [3.618, 7.759, 22.696], [9.582, 10.011, 18.637], [10.16, 2.509, 22.331], [3.063, 9.41, 18.514], [6.194, 2.512, 17.486], [5.883, 2.615, 13.861], [6.385, 9.507, 20.934], [8.908, 6.01, 20.745], [9.718, 3.237, 15.267], [0.602, 3.543, 16.856], [1.967, 5.963, 17.03], [4.289, 5.375, 16.587], [9.689, 6.024, 18.61], [6.276, 9.011, 16.496], [7.711, 5.68, 12.591], [3.093, 6.848, 13.132], [4.497, 1.807, 16.616], [2.658, 2.175, 12.766], [7.726, 2.651, 13.031]]}, "structure_after_r2SCAN": {"cell_angstrom": [10.5, 10.5, 28.0], "elements": "Si Si O O Si O O Si O Si Si Si O O O O Si Si O O O O Si O O O O O Si O Si O O O O O Si O Si O Si O O O O O O O O O Si O Si Si Si Si O Si O O O O O Si Si O O O O O O Si O O O O O O Hf O O O O O Hf O O Hf O Hf O O Hf O O O Hf Hf O Hf Hf O O Hf O O O O Hf Hf O Hf Hf Hf O O O O Hf O O O O O O O Hf O Hf Hf O O Hf O O O O Hf Hf Hf O Hf O O Bi O O O Bi O O Sn Sn O O", "tags": "10011110111001011101001010100101101010011100011111101000111000010011101011221221211222222111112112122221121222212121111222111111212221212121112211111111111", "positions_angstrom": [[8.3, 2.204, 11.571], [10.06, 7.42, 6.341], [2.42, 7.739, 7.479], [0.87, 9.102, 9.75], [10.048, 0.581, 13.228], [0.567, 3.693, 9.414], [6.235, 5.155, 10.247], [6.4, 3.985, 6.887], [5.388, 10.077, 10.399], [2.095, 3.637, 12.943], [5.198, 10.279, 12.003], [7.18, 6.887, 6.035], [9.618, 8.591, 7.393], [7.508, 0.342, 18.89], [2.889, 2.609, 8.403], [1.058, 0.02, 12.992], [0.72, 4.919, 10.507], [7.619, 4.642, 9.638], [6.654, 5.325, 5.945], [1.101, 6.367, 9.862], [2.307, 5.9, 5.684], [6.117, 7.909, 5.304], [4.944, 4.937, 11.16], [0.992, 3.598, 6.877], [4.057, 4.079, 10.098], [8.722, 7.001, 5.475], [8.619, 7.852, 11.758], [6.251, 1.048, 8.451], [8.091, 9.01, 7.758], [4.256, 6.323, 11.575], [3.432, 8.661, 8.33], [2.023, 0.766, 10.616], [5.376, 4.289, 12.621], [0.709, 1.144, 8.325], [8.263, 3.415, 10.494], [4.889, 4.062, 7.457], [8.759, 6.247, 11.496], [2.571, 5.163, 8.158], [4.986, 8.916, 5.929], [9.992, 1.278, 14.691], [1.528, 0.03, 9.259], [8.911, 9.924, 13.254], [0.806, 8.001, 5.437], [0.138, 6.085, 7.102], [6.625, 2.439, 6.306], [1.789, 7.79, 11.925], [7.557, 0.99, 10.812], [1.754, 7.151, 14.506], [1.832, 4.333, 11.54], [8.526, 5.961, 9.896], [1.728, 7.798, 10.326], [2.778, 10.134, 8.322], [7.876, 8.73, 12.923], [1.266, 2.675, 8.212], [3.678, 4.028, 8.523], [6.469, 0.862, 6.826], [3.271, 8.03, 9.795], [2.347, 0.597, 12.188], [10.122, 5.36, 11.664], [7.447, 4.266, 8.086], [7.717, 10.283, 6.77], [4.834, 8.659, 7.535], [3.55, 8.438, 5.242], [6.736, 0.162, 9.715], [1.484, 5.181, 6.932], [7.299, 7.582, 7.52], [0.996, 3.627, 14.171], [7.755, 9.491, 9.248], [9.788, 1.639, 11.988], [5.354, 0.035, 5.902], [2.991, 8.678, 16.404], [2.321, 7.546, 5.864], [8.502, 9.881, 16.675], [4.561, 0.096, 17.629], [3.465, 4.193, 22.557], [5.91, 7.687, 22.605], [5.936, 1.057, 15.247], [6.23, 5.935, 20.793], [7.347, 0.687, 21.073], [2.147, 7.566, 19.017], [3.509, 5.932, 20.597], [5.376, 1.316, 12.384], [2.978, 4.799, 13.733], [8.764, 9.435, 20.596], [7.347, 4.186, 21.079], [8.718, 7.688, 22.554], [3.464, 0.688, 22.548], [2.098, 7.684, 21.074], [5.905, 0.683, 22.598], [2.437, 4.256, 15.773], [9.737, 6.905, 16.204], [0.654, 9.141, 17.638], [4.715, 7.575, 16.25], [6.599, 4.133, 15.045], [8.712, 0.689, 22.549], [6.36, 9.296, 12.634], [6.174, 4.466, 17.23], [10.012, 5.935, 22.182], [7.911, 4.689, 18.166], [2.098, 4.186, 21.079], [4.763, 9.433, 22.176], [6.229, 2.437, 20.79], [0.984, 9.436, 20.795], [6.427, 5.828, 14.014], [4.729, 7.014, 14.198], [5.909, 4.182, 22.608], [7.663, 7.738, 14.218], [8.757, 2.44, 20.596], [4.761, 5.934, 22.184], [2.095, 0.687, 21.077], [3.508, 2.443, 20.598], [3.382, 5.795, 18.524], [7.35, 7.685, 21.078], [1.196, 2.409, 18.416], [0.979, 5.935, 20.788], [10.091, 1.261, 18.353], [2.686, 2.586, 17.017], [4.492, 7.538, 18.199], [6.665, 0.28, 17.126], [8.716, 4.193, 22.554], [3.511, 9.433, 20.592], [0.978, 2.436, 20.787], [6.59, 6.388, 16.164], [3.612, 10.057, 12.425], [1.971, 4.236, 19.016], [5.022, 4.682, 18.753], [7.996, 7.917, 16.314], [8.371, 7.733, 18.396], [10.011, 9.434, 22.184], [1.16, 7.603, 16.277], [0.66, 7.683, 22.604], [0.654, 0.687, 22.606], [4.76, 2.436, 22.183], [2.157, 0.664, 18.936], [0.659, 4.183, 22.605], [4.017, 2.936, 14.968], [3.468, 7.686, 22.547], [9.452, 9.952, 18.508], [10.009, 2.436, 22.181], [2.914, 9.346, 18.375], [6.05, 2.431, 17.368], [5.824, 2.574, 13.799], [6.234, 9.434, 20.785], [8.758, 5.937, 20.596], [9.615, 3.247, 15.108], [0.454, 3.526, 16.729], [1.835, 5.877, 16.944], [4.161, 5.342, 16.47], [9.563, 5.915, 18.474], [6.158, 8.927, 16.405], [7.744, 5.613, 12.584], [3.033, 6.783, 13.064], [4.362, 1.722, 16.495], [2.627, 2.127, 12.724], [7.7, 2.588, 13.019]]}, "run_times": ["melt and quench of 2 cells with the learned potential PET-MAD, 64 runs (155 atoms): 1,879 to 5,284 s each on 4 vCPUs (AMD EPYC, Intel Xeon).", "r²SCAN relaxation, 128 runs (155 atoms): 81 to 1,087 s each on 16 vCPUs (AMD EPYC, Intel Xeon).", "HSE06 single point, 4 runs (155 atoms): 502 to 830 s each on 16 vCPUs (AMD EPYC, Intel Xeon)."]}